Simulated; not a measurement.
{"formula": "La2RhCu4Ga3", "space_group": "P-4m2", "property": "optical response and colour of a metal", "method": {"name": "r²SCAN", "program": "dft", "known_error": "In our tests on 21 metals, its reflectance near 633 nm missed the measured one by 4 percentage points in the median, but by 19 to 28 in copper, TiN and AuAl₂, and in an earlier test by 38 in VN."}, "notes": ["The spectrum is that of independent particles, without local fields or spin–orbit coupling. The free electrons' damping isn't calculated, but taken as 0.1 eV. The transitions between bands are smeared by 0.1 eV, and their lifetimes, which would smooth peaks and dips, are left out.", "A reflectance is a flat surface's at normal incidence, and the colour is that of its mirror reflection in daylight. They and ε are means over polarisations. The film is free-standing and has that mean ε, and the sunlight is AM1.5G. The sphere is far smaller than the wavelength, and a value for a range is a mean over photon energy.", "r²SCAN puts the filled d bands of Cu too high, so any transitions from them begin too low, in a true metal by some tenths of an eV. r²SCAN misplaces the f levels of La, so the transitions from or to them are unreliable.", "The lowest plasmon is taken as the first energy at which ε₁ rises through zero with an ε₂ under 2, or under 5 if that zero is sharp. The strongest peak of energy loss can lie far higher. Over 8 eV ε₁ often grazes zero, so the plasmon can be many eV wide, and another zero could have counted. Its energy hasn't been tested against measurement."], "values": {"unscreened_plasma_energy_of_free_electrons_eV": 4.47, "least_unscreened_plasma_energy_over_polarisations_eV": 3.08, "polarisation_of_plasmon_and_onset": "across c", "lowest_plasmon_eV": 13.13, "interband_onset_eV": null, "reflectance_percent": {"450 nm": 49, "550 nm": 60, "633 nm": 63, "650 nm": 63}, "permittivity_at_633_nm": {"ε1": -8.3, "ε2": 14}, "interband_ε2": {"0.5 eV": 88, "0.75 eV": 59, "1 eV": 33, "1.25 eV": 28, "1.5 eV": 21, "2 eV": 13, "3 eV": 9.2, "5 eV": 7.2}, "plasmonic_quality_−ε1/ε2_at_633_nm": 0.59, "colour_CIELAB": {"L*": 81, "a*": -1, "b*": 10, "C*": 10}, "sunlight_absorbed_by_an_opaque_piece_percent": 35, "daylight_through_a_10_nm_film_percent": 33, "width_of_hyperbolic_range_eV": 0.0, "absorption_of_a_small_sphere_in_water_um2_per_um3": {"400 to 700 nm": 24, "700 to 1350 nm": 4.8}, "mean_interband_ε2_from_800_to_2500_nm": 41}, "structure": {"cell": {"a": 4.192, "c": 10.27}, "sites": [["La", "2g", 0, 0.5, 0.244], ["Rh", "1a", 0, 0, 0], ["Cu", "1c", 0.5, 0.5, 0.5], ["Cu", "1d", 0, 0, 0.5], ["Cu", "2g", 0, 0.5, 0.863], ["Ga", "1b", 0.5, 0.5, 0], ["Ga", "2g", 0, 0.5, 0.6222]], "relaxed_in": "r²SCAN", "starting_structure": "a calculated one from the Alexandria database"}, "ground_state": {"method": "r²SCAN", "program": "dft", "energy_above_hull_meV_per_atom": 101, "magnetic_order": "none"}, "notes_on_the_results": {"notes": ["The free electrons' plasma energy is 4.47 eV (5.0 across c and 3.1 along c). The plasmon is given for light polarised across c, where the crystal conducts best. That polarisation's ε₁ first rises through zero at 3.94 eV, but with an ε₂ of 7.8 that is too damped to count as a plasmon. The lowest zero that is sharp, or has little loss, is the plasmon at 13.13 eV.", "For light polarised across c, the ε₂ of the transitions between bands is already over 1 at 0.3 eV, the lowest energy that is looked at, so no onset is given. A clear window, in which it stays under 1 just above the plasmon, is looked for only where the plasmon lies under 5 eV.", "At 633 nm, by axis, ε is −11 + 14i across c and −3.3 + 15i along c. Depending on the polarisation, it reflects 67% across c and 54% along c, a contrast of 13 points.", "The absorption of a small sphere of it in water has no strong, clear peak between 0.5 and 5 eV, but rises to 70 μm² per μm³ by 5 eV. The sphere's plasmon needs ε₁ near −3.5 and a small ε₂.", "From 3.95 eV to 4.35 eV, ε₁ is negative for one polarisation and positive for another, and that is the widest of several such stretches. But to count as hyperbolic it has to be larger in size than ε₂ in both, and no such range is 0.05 eV wide. Within that stretch it comes nearest at 4.28 eV, where ε is 0.17 + 8.3i across c and −0.51 + 8.7i along c."]}, "run_times": {"this_property": ["r²SCAN single point with independent-particle optics (10 atoms, 384 k-points, 192-point k-mesh for the optics, 164 bands, k·p interpolation between the k-points): 2.1 min on 4 vCPUs (AMD EPYC)."]}}